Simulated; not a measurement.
{"formula": "Mn4TiS8", "space_group": "R-3m", "property": "plasma frequency and Fermi velocity", "method": {"name": "r²SCAN", "program": "The DFT code and BoltzTraP2 26.3.1", "known_error": "In our tests on 28 metals, its plasma frequencies missed the measured ones by 13% in the median and were mostly too high, most of all in the magnets Fe and FeSn, at 1.7 and 2.6 times the measured."}, "notes": ["BoltzTraP2 interpolated the bands from 231 irreducible k-points. The sums over the Fermi surface are at 300 K, without spin–orbit coupling. The plasma frequency is Drude's, unscreened. All electrons are taken to have one mean free path λ, which isn't calculated. Correlations that make electrons heavier are left out.", "These are the figures of the magnetic order that is given, and can change much with that order.", "The remaining notes are on the crystal's structure and ground state.", "Without a U, r²SCAN can turn an insulating sulfide or selenide with moments into a metal, as r²SCAN did GaV₄S₈ in our tests, though most such metals had no gap in HSE06 either.", "r²SCAN can give a metal moments that are too large, or that the real one lacks, and can choose the wrong order."], "caution": "The crystal's structure or ground state is in some doubt; see the notes after the results.", "values": {"plasma_frequency_eV": 1.78, "rms_fermi_velocity_1e5_m_per_s": 2.28, "resistivity_times_mean_free_path_1e-16_ohm_m2": 39.4, "lowest_plasma_frequency_eV": 1.75, "highest_plasma_frequency_eV": 1.79, "resistivity_times_mean_free_path_along_best_axis_1e-16_ohm_m2": 35.4, "resistivity_times_mean_free_path_along_worst_axis_1e-16_ohm_m2": 41.8, "spin_polarisation_of_current_percent": 100}, "structure": {"cell": {"a": 6.988, "c": 17.176}, "sites": [["Mn", "3a", 0, 0, 0], ["Mn", "9e", 0.5, 0, 0], ["Ti", "3b", 0, 0, 0.5], ["S", "6c", 0, 0, 0.2582], ["S", "18h", 0.1601, 0.8399, 0.5858]], "relaxed_in": "r²SCAN", "starting_structure": "a calculated one from the Alexandria database"}, "ground_state": {"method": "r²SCAN", "program": "dft", "energy_above_hull_meV_per_atom": 71, "magnetic_order": "ferrimagnetic", "kind_of_order_is_decided_in_this_method": false}, "notes_on_the_results": {"notes": ["The plasma frequency is 1.79 eV in the ab plane and 1.75 along c, with a root mean square of 1.78.", "The resistivity times λ is 41.8 × 10⁻¹⁶ Ω m² in the ab plane and 35.4 along c, with a harmonic mean of 39.4.", "The mean plasma frequency is 1.78 eV for the majority spin and 0.04 eV for the minority spin, which add in squares. In these sums the two spins have 0.43 and 0.00 states per eV and atom. With one relaxation time, the current's spin polarisation is 100%, in favour of the majority spin.", "The remaining notes are on the crystal's structure and ground state.", "The magnetic order is undecided, since the lowest states are too close to rank with confidence.", "The Mn and Ti ions lie on a symmetry axis and, by a rough count from the net moment, may have their d level partly filled, and only parallel spins, which gained nothing by it, were started from a Jahn–Teller distortion that alternates from ion to ion. So r²SCAN could have missed a gap that needs such a distortion, or an order of the orbitals or charges."]}, "run_times": {"this_property": ["r²SCAN single point with band energies, 5 runs (13 atoms, 7×7×7 k-mesh, spin-polarised): from 12 s (bands at 44 k-points) to 46 s (bands at 320 k-points) on 16 vCPUs (AMD EPYC), summing to 2.5 min.", "BoltzTraP2, band interpolation and Boltzmann transport, 3 runs (13 atoms, 9 bands): from 3 s (44 irreducible k-points) to 4 s (231 irreducible k-points) on 4 vCPUs (Intel Xeon), summing to 11 s.", "Together these used 40 vCPU-minutes."]}}